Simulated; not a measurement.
{"formula": "BiZn2ScO6", "space_group": "R3", "property": "band gap under pressure", "method": {"name": "r²SCAN, from cells of slightly less and more volume with the shape and atoms relaxed, at 0 K", "program": "dft", "known_error": "In our tests of r²SCAN on nine mostly stiff crystals without moments, the gap's dE/d ln V was on average 1.0 eV from the measured one and its dE/dP 7 meV per GPa, though a soft crystal's error per GPa can be many times that."}, "notes": ["The slopes leave out spin–orbit coupling, which can change them.", "The remaining notes are on the crystal's structure and ground state.", "The gap of an oxide of Zn, Cd, In or tetravalent Sn in r²SCAN is often half the real one."], "values": {"gap_slope_with_pressure_meV_per_GPa": 18.6, "gap_slope_with_log_volume_eV": -3.08, "least_direct_gap_slope_with_log_volume_eV": -3.08, "hydrostatic_bulk_modulus_GPa": 166}, "structure": {"cell": {"a": 5.319, "c": 14.277}, "sites": [["Bi", "3a", 0, 0, 0], ["Zn", "3a", 0, 0, 0.2152], ["Zn", "3a", 0, 0, 0.7145], ["Sc", "3a", 0, 0, 0.497], ["O", "9b", 0.0047, 0.3064, 0.5977], ["O", "9b", 0.0034, 0.6976, 0.0974]], "relaxed_in": "r²SCAN", "starting_structure": "a calculated one from the Alexandria database"}, "ground_state": {"method": "r²SCAN", "program": "dft", "energy_above_hull_meV_per_atom": 32, "band_gap_eV": 1.79, "band_gap_with_spin_orbit_eV": 1.8, "magnetic_order": "none"}, "notes_on_the_results": {"notes": ["With 2% less and more volume (steps of 0.02 in ln V), and the shape and atoms relaxed, the pressure changes by +3.46 and −3.16 GPa, which is a bulk modulus of 166 GPa. Each 1% of volume changes a by 0.28% and c by 0.45%.", "The r²SCAN gap changes by +58 meV when squeezed and by −65 meV when stretched, so dE/d ln V is −3.08 eV and dE/dP is 18.6 meV per GPa.", "The gap stays direct, so the least direct gap has nearly the same slope."]}, "run_times": {"this_property": ["r²SCAN relaxation in a fixed cell, 5 runs (10 atoms, 7×7×7 k-mesh): from 9 s (2 steps) to 17 s (4 steps) on 16 vCPUs (AMD EPYC), summing to 65 s.", "r²SCAN single point with band energies, 3 runs (10 atoms, 98 k-points, bands at 50 k-points): 14 to 15 s each on 4 vCPUs (AMD EPYC), summing to 44 s.", "Together these used 20 vCPU-minutes."]}}